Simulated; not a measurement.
{"formula": "CuTcO4", "space_group": "Cmcm", "property": "elastic stiffness", "method": {"name": "r²SCAN, from the stresses under strains of about 1% with the atoms relaxed, at 0 K", "program": "dft", "known_error": "In our tests of r²SCAN on semiconductors and insulators without moments, the bulk modulus was typically 6% from the measured one (167 crystals), and the shear modulus 4%, mostly too high (57). The strained cells have tetrahedra with Blöchl's correction."}, "notes": ["The constants are the independent ones, in Voigt's notation, with x along a and y in the plane of a and b.", "The first three moduli are a polycrystal's, as Hill's means of Reuss's and Voigt's bounds, and they give the sound speeds and the Debye temperature. The hydrostatic bulk modulus is a single crystal's, in the limit of zero pressure. The minimum conductivity is Cahill's estimate of what vibrations alone would carry in the same solid fully disordered, at high temperature, and isn't the crystal's.", "An elastically stable crystal can still have unstable vibrations.", "The remaining notes are on the crystal's structure and ground state.", "r²SCAN puts Cu's and Ag's filled d levels too high, so such a compound's gap is typically 0.8 to 1.5 eV too narrow, and can close."], "structure": {"cell": {"a": 5.805, "b": 8.317, "c": 6.481}, "sites": [["Cu", "4a", 0, 0, 0], ["Tc", "4c", 0, 0.3552, 0.25], ["O", "8f", 0, 0.2321, 0.0338], ["O", "8g", 0.249, 0.4734, 0.25]], "relaxed_in": "r²SCAN", "starting_structure": "a calculated one from the Alexandria database"}, "values": {"bulk_modulus_GPa": 43.1, "shear_modulus_GPa": 20.9, "young_modulus_GPa": 54.0, "poisson_ratio": 0.29, "elastically_stable": true, "elastic_constants_GPa": {"C11": 119, "C12": 41.0, "C13": 29.1, "C22": 81.3, "C23": 21.1, "C33": 46.7, "C44": 32.2, "C55": 9.9, "C66": 21.8}, "density_g_per_cm3": 4.79, "hydrostatic_bulk_modulus_GPa": 38.6, "bulk_modulus_bounds_GPa": [38.6, 47.7], "shear_modulus_bounds_GPa": [18.7, 23.2], "universal_anisotropy_index": 1.4, "bulk_over_shear_modulus": 2.06, "young_moduli_along_x_y_z_GPa": [89.9, 64.1, 37.8], "linear_compressibilities_along_x_y_z_per_TPa": [1.83, 6.93, 17.1], "longitudinal_sound_speed_km_per_s": 3.85, "transverse_sound_speed_km_per_s": 2.09, "mean_sound_speed_km_per_s": 2.33, "debye_temperature_K": 295, "minimum_lattice_thermal_conductivity_W_per_m_K": 0.81}, "ground_state": {"method": "r²SCAN", "program": "dft", "energy_above_hull_meV_per_atom": 0, "magnetic_order": "none"}, "run_times": {"this_property": ["r²SCAN relaxation in a fixed cell for the elastic constants, 7 runs (12 atoms, 2,156 k-points): from 14 s (1 step) to 84 s (6 steps) on 16 vCPUs, summing to 6.7 min.", "r²SCAN single point for the elastic constants (12 atoms, 2,156 k-points): 14 s on 16 vCPUs (Intel Xeon).", "Together these used 1.8 vCPU-hours."]}}